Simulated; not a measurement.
{"material": "amorphous SiO₂/largely crystalline HfO₂ with an oxide layer of 50% Ce and 50% Cs, at 3.6×10¹⁴ cations/cm²", "family": "thinner and thicker dipole layers between amorphous silica and largely crystalline hafnia", "design": {"dopant": "Ce", "codopant": "Cs", "share": 50, "cations": 4}, "added_cations_1e14_per_cm2": {"Ce": 1.81, "Cs": 1.81}, "method": "Learned potentials made this structure. NEP89 quenched the two films, and PET-MAD relaxed them, and then, with every mass set to 25 u, melted the middle of the stack at 5000 K, held it at 3200 K for 4.5 ps, cooled it to 1400 K in 9 ps and then to 100 K, and relaxed it. r²SCAN at 500 eV (PAW, Γ point, dipole correction) then relaxed it for up to 12 steps, towards 0.12 eV/Å. Atoms tagged 0 stayed where the potentials put them, and those tagged 2 moved as one body. The undoped stacks' and crystalline oxides' values were calculated beforehand in the DFT code, with the same PAW files. A threshold shift is the vacuum step of a blank, which is the same stack with a layer of HfO₂, less this stack's. The blank's layer has as many cations as this one. What HSE06 adds to the blank is taken from a blank with eight. No cell was tested for whether bonds still join the silica to the hafnia.", "check_against_measurements": "At this dose the method failed its check. With La, Al and Y, mean shifts from the blank were 0.165 V off, where predicting no shift gives 0.166, though the three came out in the measured order. From the stack with no layer, which wasn't the check's zero, they were 0.05 V off. The measured values were interpolated or scaled from other doses, and the other elements and quantities are unchecked at this one. No measured shift was compared for Ce. No measured shift was compared for Cs.", "limits": "There is no silicon channel, gate metal or fixed charge, and the layer was put at the interface by hand. The potentials have no explicit long-range electrostatics. PET-MAD's energies favour large dipoles more than r²SCAN's do, so it probably exaggerates differences between layers. The slab's free faces can set its gap. The melt's height is fixed by an assumed volume for each oxide, which the added thickness mostly repeats.", "note": "This is one small glass. Its step scatters from glass to glass by 0.6 to 1.2 V, depending on the layer, so only the mean of many is a prediction. A state's shares are as the DFT code divides it among the atoms, and another division would give other shares.", "zero_of_the_shifts": "The blank only adds HfO₂ to HfO₂, which should shift nothing, yet its vacuum step lies 0.21 ± 0.05 V from that of the stack with no layer, for an unknown cause. So the zero of these shifts is unsure by about that much, and those from the blank were mostly more negative than the measured ones.", "threshold_shift_of_all_cells_V": {"mean": -0.886, "standard_error": 0.075, "cells": 119, "mean_from_the_stack_with_no_layer": -0.658}, "r2SCAN": {"vacuum_step_hafnia_less_silica_eV": -0.624, "slab_gap_eV": 1.248, "highest_filled_state_shares": {"O": 0.69, "Si": 0.0, "Hf": 0.02, "Ce": 0.3, "Cs": 0.0}, "lowest_empty_state_shares": {"O": 0.03, "Si": 0.0, "Hf": 0.0, "Ce": 0.97, "Cs": 0.0}, "threshold_shift_V": -1.747, "largest_force_left_eV_per_angstrom": 0.111, "dopants": {"Ce": {"effective_coordination_number": 3.1, "oxygen_bond_angstrom": 2.079, "share_of_its_oxygens_on_Si": 0.0, "share_of_its_oxygens_on_Hf": 0.86}, "Cs": {"effective_coordination_number": 8.5, "oxygen_bond_angstrom": 3.335, "share_of_its_oxygens_on_Si": 0.83, "share_of_its_oxygens_on_Hf": 0.5}}, "Si_O_Si_bridges": 42, "oxygens_on_one_Si": 12, "O_O_bonds": 0}, "structure_from_the_learned_potentials": {"cell_angstrom": [10.5, 10.5, 29.0], "elements": "O O Si O Si Si Si O O O O Si O O O O O O O Si O Si O Si O Si Si O O Si O Si O O O O O Si O O Si O Si Si O O Si O O O O Si Si O O O Si O Si O O O O O O O O Si O Si Si O O O O O Hf O O Hf Hf Hf O O Hf O O O O O Hf O O Hf Hf Hf Hf O O O O O Hf O Hf O O O Hf O O O O O O O Hf Hf Hf Hf Hf O Hf Hf O O O O O O Hf O O Hf O O O Hf O O Hf O O O O O Ce Cs Cs O Ce O O", "tags": "101011100100100101101010100100100100001110111010000001001110011101100010112121111111211222211212121111211221211222221111112121111111211112211111111111111", "positions_angstrom": [[3.405, 1.267, 10.137], [4.858, 1.587, 7.78], [4.891, 6.74, 9.656], [4.294, 5.002, 6.859], [10.05, 1.28, 11.024], [2.603, 1.818, 11.455], [4.785, 0.618, 13.319], [9.667, 4.363, 6.263], [8.791, 8.791, 8.406], [1.094, 1.118, 11.528], [9.619, 6.216, 7.926], [8.195, 3.984, 6.884], [4.007, 5.555, 10.301], [8.882, 0.385, 5.312], [7.023, 5.058, 6.528], [9.987, 2.726, 10.324], [2.601, 3.229, 6.047], [2.868, 5.691, 12.496], [6.159, 1.463, 12.833], [2.325, 1.642, 6.148], [4.82, 9.692, 12.491], [7.65, 1.052, 6.158], [3.441, 1.358, 12.737], [9.894, 7.629, 8.663], [1.308, 3.274, 17.271], [5.708, 5.776, 7.116], [1.197, 8.036, 6.387], [0.052, 5.962, 12.573], [0.794, 8.129, 7.984], [0.125, 5.529, 6.833], [5.527, 7.851, 10.668], [8.999, 10.402, 8.412], [2.305, 1.253, 7.751], [5.355, 7.299, 15.349], [0.942, 1.291, 5.405], [7.701, 0.554, 7.71], [5.988, 5.991, 8.703], [3.509, 1.893, 8.658], [6.874, 10.272, 11.019], [6.982, 8.27, 12.855], [2.68, 5.007, 11.072], [0.524, 9.231, 5.534], [6.094, 8.976, 11.733], [2.217, 2.886, 16.003], [8.665, 4.776, 16.892], [8.339, 3.732, 8.481], [9.254, 6.023, 16.102], [3.242, 3.494, 8.667], [4.696, 9.592, 7.224], [5.389, 7.23, 6.454], [7.774, 2.646, 6.105], [4.857, 0.524, 6.522], [4.173, 8.086, 7.131], [7.413, 2.574, 10.73], [3.883, 7.493, 8.625], [3.593, 0.827, 5.539], [8.599, 3.532, 10.054], [4.64, 0.5, 14.887], [10.303, 5.867, 11.003], [1.544, 5.079, 7.493], [6.196, 0.616, 5.624], [8.901, 1.088, 12.203], [2.58, 3.406, 11.346], [10.032, 7.32, 10.258], [0.556, 6.672, 5.766], [9.518, 0.231, 9.912], [1.254, 5.395, 10.359], [10.387, 0.167, 5.892], [2.803, 8.039, 6.271], [2.924, 4.26, 7.262], [7.31, 1.215, 11.696], [10.269, 0.291, 7.502], [5.598, 1.439, 17.519], [8.432, 1.148, 20.866], [6.07, 4.587, 21.864], [5.422, 5.099, 17.4], [1.795, 6.333, 22.841], [5.077, 6.327, 20.326], [0.629, 7.857, 19.411], [1.835, 6.326, 19.057], [5.039, 3.335, 18.18], [6.814, 10.34, 17.159], [8.949, 4.976, 10.701], [8.48, 8.218, 20.852], [9.48, 1.085, 22.619], [8.463, 1.107, 17.178], [2.42, 6.617, 17.184], [6.069, 1.087, 21.872], [8.266, 2.834, 22.966], [3.125, 8.085, 22.803], [6.958, 6.339, 21.246], [9.786, 7.186, 17.173], [2.502, 2.818, 20.964], [1.796, 9.831, 22.845], [4.101, 8.091, 20.994], [6.959, 2.836, 21.247], [1.258, 3.032, 19.202], [8.264, 6.329, 22.962], [7.811, 6.356, 19.315], [7.282, 8.224, 17.237], [0.757, 0.989, 19.512], [2.156, 9.478, 17.07], [9.482, 4.585, 22.606], [3.757, 2.776, 16.618], [8.691, 4.497, 18.843], [3.121, 1.083, 22.792], [0.044, 2.827, 21.903], [3.232, 4.395, 19.087], [6.959, 9.837, 21.25], [8.437, 4.505, 20.941], [2.637, 6.269, 21.0], [8.264, 9.831, 22.972], [0.043, 6.332, 21.906], [0.043, 9.831, 21.914], [6.068, 8.087, 21.873], [0.756, 4.58, 23.679], [4.056, 4.601, 21.009], [3.981, 1.007, 20.856], [7.074, 8.11, 14.863], [8.772, 8.125, 18.713], [1.492, 5.587, 13.957], [1.942, 1.297, 15.728], [9.481, 8.085, 22.615], [1.618, 9.666, 19.019], [3.123, 4.587, 22.791], [2.557, 9.81, 20.968], [4.948, 2.802, 20.31], [9.724, 2.806, 18.989], [10.49, 9.228, 15.07], [7.488, 10.03, 15.271], [1.135, 7.911, 16.118], [5.052, 9.824, 20.418], [0.755, 1.085, 23.688], [9.259, 0.87, 18.973], [3.276, 8.037, 19.152], [8.236, 6.549, 14.984], [10.094, 9.686, 18.211], [1.794, 2.832, 22.839], [0.754, 8.079, 23.686], [7.587, 9.936, 19.156], [3.704, 0.551, 16.772], [2.118, 7.368, 14.527], [0.393, 4.93, 19.312], [3.227, 0.885, 18.849], [2.224, 3.903, 14.76], [7.028, 3.342, 19.136], [4.839, 7.192, 17.38], [1.972, 8.679, 11.905], [5.462, 4.408, 14.285], [4.926, 9.442, 17.156], [9.882, 0.694, 15.266], [0.213, 5.864, 15.457], [9.873, 2.42, 14.678]]}, "structure_after_r2SCAN": {"cell_angstrom": [10.5, 10.5, 29.0], "elements": "O O Si O Si Si Si O O O O Si O O O O O O O Si O Si O Si O Si Si O O Si O Si O O O O O Si O O Si O Si Si O O Si O O O O Si Si O O O Si O Si O O O O O O O O Si O Si Si O O O O O Hf O O Hf Hf Hf O O Hf O O O O O Hf O O Hf Hf Hf Hf O O O O O Hf O Hf O O O Hf O O O O O O O Hf Hf Hf Hf Hf O Hf Hf O O O O O O Hf O O Hf O O O Hf O O Hf O O O O O Ce Cs Cs O Ce O O", "tags": "101011100100100101101010100100100100001110111010000001001110011101100010112121111111211222211212121111211221211222221111112121111111211112211111111111111", "positions_angstrom": [[3.378, 1.292, 10.141], [4.858, 1.587, 7.78], [4.893, 6.754, 9.672], [4.294, 5.002, 6.859], [10.013, 1.304, 11.024], [2.568, 1.874, 11.451], [4.745, 0.711, 13.334], [9.667, 4.363, 6.263], [8.791, 8.791, 8.406], [1.064, 1.166, 11.513], [9.619, 6.216, 7.926], [8.195, 3.984, 6.884], [3.986, 5.586, 10.314], [8.882, 0.385, 5.312], [7.023, 5.058, 6.528], [9.958, 2.744, 10.313], [2.601, 3.229, 6.047], [2.818, 5.801, 12.502], [6.112, 1.545, 12.817], [2.325, 1.642, 6.148], [4.812, 9.763, 12.54], [7.65, 1.052, 6.158], [3.391, 1.398, 12.726], [9.894, 7.629, 8.663], [1.074, 3.518, 17.236], [5.708, 5.776, 7.116], [1.197, 8.036, 6.387], [-0.004, 6.08, 12.575], [0.794, 8.129, 7.984], [0.125, 5.529, 6.833], [5.495, 7.896, 10.683], [8.999, 10.402, 8.412], [2.305, 1.253, 7.751], [5.269, 7.588, 15.325], [0.942, 1.291, 5.405], [7.701, 0.554, 7.71], [5.988, 5.991, 8.703], [3.509, 1.893, 8.658], [6.8, 10.347, 10.979], [6.993, 8.393, 12.852], [2.653, 5.062, 11.106], [0.524, 9.231, 5.534], [6.069, 9.05, 11.74], [2.034, 3.148, 15.997], [8.558, 5.017, 16.863], [8.339, 3.732, 8.481], [9.165, 6.278, 16.104], [3.242, 3.494, 8.667], [4.696, 9.592, 7.224], [5.389, 7.23, 6.454], [7.774, 2.646, 6.105], [4.857, 0.524, 6.522], [4.173, 8.086, 7.131], [7.376, 2.633, 10.719], [3.883, 7.493, 8.625], [3.593, 0.827, 5.539], [8.583, 3.566, 10.061], [4.542, 0.696, 14.903], [10.277, 5.91, 11.014], [1.544, 5.079, 7.493], [6.196, 0.616, 5.624], [8.842, 1.113, 12.173], [2.576, 3.46, 11.35], [10.024, 7.352, 10.25], [0.556, 6.672, 5.766], [9.517, 0.241, 9.904], [1.222, 5.417, 10.38], [10.387, 0.167, 5.892], [2.803, 8.039, 6.271], [2.924, 4.26, 7.262], [7.254, 1.274, 11.678], [10.269, 0.291, 7.502], [5.414, 1.737, 17.493], [8.191, 1.477, 20.842], [5.834, 4.922, 21.834], [5.212, 5.367, 17.377], [1.559, 6.669, 22.81], [4.841, 6.665, 20.302], [0.399, 8.195, 19.405], [1.605, 6.661, 19.028], [4.828, 3.626, 18.17], [6.65, 10.658, 17.086], [8.934, 5.009, 10.703], [8.25, 8.546, 20.824], [9.244, 1.42, 22.588], [8.267, 1.436, 17.151], [2.268, 6.925, 17.159], [5.833, 1.422, 21.841], [8.03, 3.17, 22.935], [2.889, 8.42, 22.772], [6.722, 6.675, 21.215], [9.664, 7.435, 17.191], [2.273, 3.141, 20.934], [1.56, 10.166, 22.814], [3.866, 8.428, 20.972], [6.723, 3.171, 21.216], [1.026, 3.365, 19.182], [8.028, 6.664, 22.931], [7.583, 6.695, 19.273], [7.235, 8.589, 17.131], [0.546, 1.328, 19.478], [1.973, 9.764, 17.032], [9.246, 4.92, 22.576], [3.556, 3.038, 16.632], [8.47, 4.833, 18.828], [2.885, 1.418, 22.762], [-0.192, 3.162, 21.872], [2.982, 4.735, 19.063], [6.723, 10.172, 21.219], [8.196, 4.85, 20.914], [2.393, 6.6, 20.97], [8.028, 10.166, 22.941], [-0.193, 6.668, 21.875], [-0.193, 10.166, 21.884], [5.832, 8.422, 21.842], [0.52, 4.915, 23.648], [3.818, 4.942, 20.979], [3.749, 1.338, 20.842], [7.015, 8.384, 14.892], [8.616, 8.451, 18.691], [1.436, 5.859, 13.965], [1.782, 1.565, 15.696], [9.245, 8.42, 22.584], [1.407, 10.0, 18.981], [2.887, 4.922, 22.76], [2.325, 10.143, 20.941], [4.713, 3.136, 20.285], [9.495, 3.137, 19.002], [10.259, 9.466, 15.028], [7.301, 10.356, 15.192], [0.938, 8.249, 16.012], [4.821, 10.155, 20.399], [0.519, 1.42, 23.657], [9.038, 1.205, 18.958], [3.039, 8.358, 19.131], [8.132, 6.79, 14.996], [9.902, 10.029, 18.177], [1.558, 3.167, 22.808], [0.518, 8.415, 23.656], [7.381, 10.25, 19.12], [3.528, 0.822, 16.76], [2.012, 7.682, 14.473], [0.154, 5.269, 19.28], [3.03, 1.162, 18.818], [2.091, 4.166, 14.767], [6.816, 3.648, 19.117], [4.525, 7.486, 17.285], [2.088, 8.738, 11.686], [5.792, 4.566, 14.413], [4.766, 9.708, 17.174], [9.688, 1.04, 15.265], [0.115, 6.162, 15.429], [9.699, 2.67, 14.429]]}, "run_times": ["melt and quench of 2 cells with the learned potential PET-MAD, 64 runs (153 atoms): 3,071 to 5,132 s each on 4 vCPUs (AMD EPYC, Intel Xeon).", "r²SCAN relaxation, 125 runs (153 atoms): 310 to 4,930 s each on 16 vCPUs (AMD EPYC, Intel Xeon).", "HSE06 single point, 4 runs (153 atoms): 398 to 984 s each on 16 vCPUs (AMD EPYC, Intel Xeon).", "r²SCAN relaxation, with no result as it passed its time limit: 21,604 s on 16 vCPUs (AMD EPYC)."]}